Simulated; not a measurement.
{"formula": "Ba6SrCa8", "space_group": "R-3", "property": "magnetic ground state among collinear orders", "method": {"name": "r²SCAN", "program": "dft", "known_error": "On metals with no moment on V to Ni or in an f shell in our tests, it told rightly whether a magnet has a net moment or is an antiferromagnet in 4 of 7, gave moments to 7 of 18 that have no magnetic order, and made weak magnets' moments several times too large. Its competing phases and elements may have used any of our builds. Put on one zero, their energies agreed within 0.13 meV per atom in nine of ten, but about one magnetic run in fifty ended in another state."}, "notes": ["The moments are spins alone, and a site's is that within a sphere whose radius is about 0.4 of its atom's shortest bond.", "A label such as Ca1 counts that element's sites, in the structure's order."], "caution": "Some of these results are doubtful; see the notes after them.", "structure": {"cell": {"a": 10.33, "c": 25.669}, "sites": [["Ba", "18f", 0.0106, 0.2449, 0.713], ["Sr", "3a", 0, 0, 0], ["Ca", "6c", 0, 0, 0.4274], ["Ca", "18f", 0.0564, 0.7996, 0.1338]], "relaxed_in": "r²SCAN", "starting_structure": "a calculated one from the Alexandria database"}, "values": {"magnetic_order": "antiferromagnetic", "kind_of_order_is_decided_in_this_method": true, "net_moment_μB_per_formula_unit": 0.0}, "ground_state": {"method": "r²SCAN", "program": "dft", "energy_above_hull_meV_per_atom": 60}, "notes_on_the_results": {"notes": ["By their coarse meshes of k-points, the list's energies can be several meV off.", "Spins are opposed in all of the Ca1–Ca1 pairs at 3.73 Å and in all of the Ca1–Ca2 pairs at 3.88 Å. Only some starts reach its moments, and DFT often gives such a metal moments that the real one lacks, so this one's may not be real.", "This is the lowest state found from seven collinear starts. The list's distances and energies, per Ba or Ca atom, are from rougher runs with fewer k-points, on the structure relaxed from parallel spins. With the two compared states relaxed and with the full k-points, this state lies 15.3 meV per Ba or Ca atom below the state that is the list's zero. The list leaves out further states, from −2.8 up."]}}